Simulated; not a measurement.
{"formula": "LaPS", "space_group": "Pnma", "property": "Seebeck coefficient against doping and temperature", "of": {"carriers": "holes"}, "method": {"name": "Boltzmann equation at a constant relaxation time, on r²SCAN's bands with spin–orbit coupling", "program": "The DFT code and BoltzTraP2 26.3.1", "known_error": "In our tests on 18 doped crystals with gaps under 1 eV in r²SCAN, it missed 76 measured coefficients by 24 μV/K in the median, and nine in ten by under 100. Our checks add no k-points between the lines that a note describes, so a value can occasionally be off by several times what they show, above all where many bands cross near an edge, as in a supercell."}, "notes": ["The undoped values hang on the gap, and the coefficient above all on the assumption that electrons and holes have the same relaxation time. At 300 K they hold only for a perfect crystal, since a real one's defects can outnumber so few carriers.", "Each mass is that of one parabolic band with as many holes and the same conductivity or Seebeck coefficient. Those are of the holes alone, and count the undoped crystal's own among them.", "The values without an axis are for grains of all orientations side by side.", "While one sign of carrier conducts, the coefficient depends on how the relaxation time changes with energy, and not on its length. The second set of values has scattering in proportion to the density of states, which in doped crystals missed measurements by more, nearly always falling short, and sometimes had the wrong sign.", "The highest power factor is sought among the dopings of 10¹⁷ to 10²¹ per cm³ that give the coefficient the carriers' own sign, and leave the Fermi level within 0.5 eV of the gap.", "Doping only moves the Fermi level in the static crystal's bands, which is crude at 10²¹ per cm³. Phonon drag and polarons are left out, and whether the crystal can be so doped or so heated isn't calculated."], "caution": "Some of these results are doubtful; see the notes after them.", "structure": {"cell": {"a": 5.737, "b": 5.636, "c": 17.342}, "sites": [["La", "4c", 0.0163, 0.25, 0.1374], ["La", "4c", 0.483, 0.25, 0.8504], ["P", "8d", 0.1879, 0.0497, 0.503], ["S", "4c", 0.0144, 0.25, 0.311], ["S", "4c", 0.4876, 0.25, 0.6801]], "relaxed_in": "r²SCAN", "starting_structure": "a calculated one from the Materials Project"}, "values": {"net_doping_per_cm3": [1e+18, 1e+19, 1e+20, 1e+21], "seebeck_coefficient_microvolt_per_K": {"300 K": [644, 445, 247, 74], "600 K": [-144, 462, 314, 126], "900 K": [-236, -78, 322, 153]}, "seebeck_coefficient_with_scattering_by_density_of_states_microvolt_per_K": {"300 K": [630, 434, 237, 70], "600 K": [-452, -66, 295, 120], "900 K": [-290, -322, 41, 145]}, "seebeck_coefficient_by_axis_microvolt_per_K": {"a": {"300 K": [644, 446, 247, 68], "600 K": [33, 477, 306, 112], "900 K": [-177, 31, 318, 134]}, "b": {"300 K": [648, 450, 253, 92], "600 K": [-192, 473, 338, 155], "900 K": [-240, -83, 350, 184]}, "c": {"300 K": [623, 425, 228, null], "600 K": [-423, 276, null, null], "900 K": [-325, -315, null, null]}}, "conductivity_over_relaxation_time_1e18_per_ohm_m_s": {"300 K": [0.011, 0.11, 1.1, 9.7], "600 K": [0.046, 0.11, 1.0, 9.7], "900 K": [0.49, 0.36, 1.0, 9.4]}, "conductivity_over_relaxation_time_by_axis_1e18_per_ohm_m_s": {"a": {"300 K": [0.022, 0.22, 2.2, 19], "600 K": [0.061, 0.21, 2.0, 18], "900 K": [0.58, 0.49, 1.8, 17]}, "b": {"300 K": [0.0085, 0.085, 0.84, 8.4], "600 K": [0.046, 0.093, 0.88, 9.6], "900 K": [0.51, 0.37, 1.0, 10]}, "c": {"300 K": [0.0024, 0.024, 0.23, null], "600 K": [0.031, 0.023, null, null], "900 K": [0.37, 0.22, null, null]}}, "undoped_seebeck_coefficient_microvolt_per_K": {"300 K": -615, "600 K": -329, "900 K": -247}, "undoped_seebeck_coefficient_with_scattering_by_density_of_states_microvolt_per_K": {"300 K": -814, "600 K": -416, "900 K": -285}, "undoped_seebeck_coefficient_by_axis_microvolt_per_K": {"a": {"300 K": -420, "600 K": -228, "900 K": -195}, "b": {"300 K": -678, "600 K": -352, "900 K": -250}, "c": {"300 K": -802, "600 K": -440, "900 K": -323}}, "undoped_conductivity_over_relaxation_time_1e18_per_ohm_m_s": {"300 K": 0.00024, "600 K": 0.065, "900 K": 0.51}, "undoped_conductivity_over_relaxation_time_by_axis_1e18_per_ohm_m_s": {"a": {"300 K": 0.00027, "600 K": 0.074, "900 K": 0.6}, "b": {"300 K": 0.00024, "600 K": 0.068, "900 K": 0.54}, "c": {"300 K": 0.0002, "600 K": 0.053, "900 K": 0.39}}, "undoped_carriers_of_each_sign_per_cm3": {"300 K": 2700000000000000.0, "600 K": 7.8e+17, "900 K": 6.6e+18}, "fermi_level_below_the_valence_band_top_eV": {"300 K": [-0.14, -0.08, -0.01, 0.1], "600 K": [-0.3, -0.2, -0.08, 0.09], "900 K": [-0.36, -0.31, -0.15, 0.07]}, "conductivity_mass_in_electron_masses": {"300 K": [2.6, 2.6, 2.6, 2.9], "600 K": [2.8, 2.8, 2.8, 2.9], "900 K": [2.9, 2.9, 2.9, 3.0]}, "seebeck_mass_in_electron_masses": {"300 K": [3.2, 3.2, 3.1, 2.6], "600 K": [2.7, 2.7, 2.7, 2.4], "900 K": [2.4, 2.4, 2.3, 2.1]}, "highest_power_factor_over_relaxation_time_1e10_W_per_m_K2_s": {"300 K": 7.8, "600 K": 16, "900 K": 22}, "doping_at_that_power_factor_per_cm3": {"300 K": 3e+20, "600 K": 6e+20, "900 K": 8e+20}, "seebeck_coefficient_at_that_power_factor_microvolt_per_K": {"300 K": 170, "600 K": 164, "900 K": 172}, "gap_of_these_bands_eV": 0.49}, "ground_state": {"method": "r²SCAN", "program": "dft", "energy_above_hull_meV_per_atom": 0, "magnetic_order": "none"}, "notes_on_the_results": {"notes": ["The undoped crystal's own electrons and holes change the coefficient by 10 μV/K or more up to 10¹⁹ per cm³ at 600 K and up to 10²⁰ at 900 K, and the second set's often at heavier doping and lower temperature too. Those values, of which some even have their sign reversed, hang on the gap, and on giving electrons and holes the same relaxation time. r²SCAN usually makes a gap too narrow. HSE06 gives these bands a gap of 0.73 eV.", "The bands have a gap of 0.49 eV, against a gap of 0.49 eV without spin–orbit coupling. r²SCAN puts empty f bands too low and filled ones too high, so these results would be unreliable if the narrow f bands of La lay near a band edge, which this calculation doesn't tell.", "The sums count the calculated bands' states within 1.2 eV of the band edges, with BoltzTraP2's limit on the Fermi function's argument (fd._FD_XMAX) set to 60. For the second set, our script finds the mean squared velocity at each energy in bins of 0.005 meV, on up to eight randomly shifted k-meshes.", "BoltzTraP2 interpolated the bands from 405 k-points that symmetry leaves distinct, and misses further points near the edges by about 2 meV. The crystal's lattice planes lie up to 17.3 Å apart, so each k-point near a band edge was put on a line of 16 across the zone, at right angles to those planes. As a check, the sums were repeated with lines of half as many, and with a Fourier series that is smoother from one line to the next, each time with other random shifts. That changes the given tables of Seebeck coefficients and conductivities by 5% or less, with a coefficient's size taken as at least 86 μV/K and at most 500. Any that it changes by over 5%, or doesn't give, is null, as is an axis's coefficient wherever its conductivity is. So is any mass or power factor that rests on one, or itself changes by over 10%, or whose best doping isn't settled.", "The remaining notes are on the crystal's structure and ground state.", "Learned potentials relaxed some other structures of this formula and put them higher, and DFT didn't calculate them, so one may still be lower.", "In r²SCAN, a gap as narrow as this crystal's is often half the real one, or less."]}, "run_times": {"this_property": ["r²SCAN+SOC single point with band energies, 5 runs (24 atoms, 32 k-points): from 54 s (bands at 24 k-points) to 7.3 min (bands at 154 k-points) on 16 vCPUs, summing to 15 min.", "BoltzTraP2, band interpolation and Boltzmann transport, 3 runs (24 atoms, 10 bands): from 5 s (220 irreducible k-points) to 17 s (405 irreducible k-points) on 4 vCPUs (AMD EPYC), summing to 36 s.", "Together these used 4.0 vCPU-hours."]}}